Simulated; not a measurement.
{"material": "amorphous Ge₂₇Ag₁₈Te₃₀Se₂₅", "nominal_atomic_percent": {"Ag": 18.0, "Ge": 27.0, "Se": 25.0, "Te": 30.0}, "how_its_cells_were_made": "The learned potential PET-MAD-S 1.6 cooled 6 melts of about 100 atoms (starting temperature 1000 K) at 7.7 to 7.9 K/ps, under 1 GPa and with its pressure corrected to DFT's, to 45% of their starting temperature, and then to 300 K in a few ps. VASP, in r²SCAN+rVV10 without spin, then relaxed each glass's atoms and volume at 0 K. The melts were cooled under a load, which was chosen to bring six trial glasses near their measured densities. So fast a quench leaves more disorder than a real glass has, and the composition may really crystallise or unmix.", "cell": "Number 6 of 6. One cell's values scatter about the glass's.", "atoms_in_the_cell": {"Ag": 18, "Ge": 27, "Se": 25, "Te": 30}, "structure": {"method": "A learned potential's quench, last relaxed in r²SCAN+rVV10 by our DFT code.", "cubic_cell_side_angstrom": 14.136, "positions_angstrom": {"Ag": [[11.97, 7.33, 7.04], [13.56, 6.91, 9.5], [7.35, 11.73, 0.89], [4.55, 0.02, 6.71], [13.96, 9.29, 6.56], [2.41, 12.02, 10.54], [1.18, 9.95, 12.15], [1.64, 12.69, 13.27], [5.38, 9.91, 8.74], [11.05, 1.01, 12.17], [0.75, 14.1, 2.96], [12.53, 9.87, 11.14], [4.53, 8.57, 6.35], [5.0, 13.81, 2.05], [9.87, 7.3, 3.21], [9.8, 2.36, 9.68], [0.64, 12.58, 8.41], [9.89, 12.46, 2.02]], "Ge": [[3.95, 9.54, 12.38], [6.08, 4.23, 13.57], [2.84, 11.53, 4.58], [10.33, 4.62, 1.14], [8.84, 3.57, 3.96], [9.36, 13.46, 11.37], [5.74, 12.09, 12.07], [9.65, 10.94, 13.74], [13.06, 1.85, 2.23], [0.43, 6.89, 5.8], [12.99, 8.89, 0.64], [9.23, 10.64, 7.3], [2.37, 3.55, 12.5], [12.62, 1.35, 8.49], [1.1, 5.1, 3.27], [9.88, 13.79, 7.13], [2.26, 5.84, 7.25], [6.68, 11.23, 4.69], [8.13, 6.55, 6.68], [2.57, 2.34, 0.56], [5.25, 7.94, 13.86], [8.86, 6.98, 11.99], [1.77, 6.34, 0.04], [13.15, 10.12, 4.28], [5.84, 4.59, 5.83], [10.28, 8.19, 10.03], [1.98, 2.4, 8.98]], "Se": [[0.74, 0.79, 0.42], [8.2, 5.36, 2.24], [12.41, 8.2, 2.86], [0.98, 4.54, 8.82], [0.71, 1.04, 7.5], [13.69, 4.73, 4.99], [4.71, 1.45, 0.18], [11.9, 13.23, 8.54], [3.5, 4.11, 6.05], [9.91, 4.79, 12.74], [6.3, 9.9, 11.38], [6.46, 6.53, 12.27], [0.03, 5.16, 1.14], [6.33, 6.81, 5.06], [6.47, 2.8, 4.46], [4.55, 3.99, 11.57], [1.44, 5.68, 11.94], [9.76, 11.04, 11.27], [7.39, 13.53, 12.94], [4.73, 12.85, 10.08], [2.0, 7.2, 3.93], [10.17, 6.09, 5.6], [4.68, 9.99, 3.95], [1.52, 1.66, 11.21], [7.11, 4.69, 7.85]], "Te": [[7.41, 13.26, 3.23], [8.17, 3.11, 11.77], [9.52, 8.27, 0.16], [2.14, 10.73, 6.96], [11.12, 0.56, 0.77], [1.53, 8.87, 0.55], [12.5, 2.73, 10.7], [6.24, 12.01, 7.11], [7.97, 8.43, 8.48], [3.3, 14.06, 4.26], [11.79, 9.91, 8.16], [8.8, 9.65, 4.77], [11.25, 12.11, 4.4], [4.55, 2.15, 8.44], [2.93, 3.27, 2.97], [11.13, 5.77, 9.29], [12.29, 7.53, 12.66], [1.48, 8.64, 9.64], [12.27, 11.34, 0.38], [8.07, 0.1, 9.17], [13.95, 12.27, 11.17], [10.74, 2.38, 7.03], [4.95, 1.34, 11.09], [12.7, 0.39, 4.54], [3.87, 7.35, 8.85], [4.2, 5.93, 1.12], [9.01, 2.31, 1.38], [4.11, 11.72, 14.11], [6.99, 8.98, 1.41], [0.91, 11.31, 2.77]]}}, "density": {"method": "The volume that VASP's r²SCAN+rVV10 gave after the learned potential's quench.", "known_error": "It was about 4% under the measured density in 32 chalcogenide glasses and films.", "g_per_cm3": 5.7}, "thermal_conductivity": {"method": "Calculated by the harmonic theory of Allen and Feldman, in r²SCAN+rVV10 without spin, by our plane-wave PAW DFT code. That relaxed the cell's atoms again at its volume, to 0.003 eV/Å, and found its force constants by perturbation theory, at 420 eV and Γ. They were interpolated to 4×4×4 wavevectors. The long-ranged forces of the Born charges are left out in this cell, where the filled and empty levels at that k-point, which may be a defect's, lie within 0.5 eV, and the levels there are smeared by 0.05 eV. A mode's diffusivity sums its couplings to the others by the heat flux, and we gave that sum's delta function a Gaussian's standard deviation of 0.34 meV, which is four spacings of the lower half of the modes. The modes have Bose–Einstein statistics, and the structure is frozen at every temperature. Anharmonicity, the long free paths of sound waves, any electrons' heat and a film's interfaces are left out.", "known_error": "It usually reads low, and it failed its check on changes. For about 35 chalcogenide glasses and films at room temperature, it gave a median of about 0.75 of the measured value, and 0.6 to 1.15 for eight in ten. Most bulk selenides read about 0.7, as did Ge₂Sb₂Te₅, the best-measured film, while one laboratory's films and two Te-rich glasses mostly read high. It followed the changes among bulk Ge–Ga–Se glasses, but among like tellurides it did worse than assuming none. Other temperatures are unchecked, and many such glasses soften or crystallise below 600 K.", "at_300_k_w_per_m_k": 0.154, "along_x_y_and_z_at_300_k_w_per_m_k": [0.161, 0.152, 0.149], "by_temperature_w_per_m_k": {"100 K": 0.143, "150 K": 0.149, "200 K": 0.152, "250 K": 0.153, "300 K": 0.154, "400 K": 0.155, "500 K": 0.155, "600 K": 0.155}}, "run_times": ["r²SCAN+rVV10 relaxation, perturbation theory and Allen–Feldman sums in our DFT code (100 atoms): 3,090 s on 16 vCPUs (AMD EPYC)."]}